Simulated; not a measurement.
{"material": "amorphous Co₆₄B₂₇Mo₉", "nominal_atomic_percent": {"B": 27.0, "Co": 64.0, "Mo": 9.0}, "how_its_cells_were_made": "The learned potential PET-OMat-S 1.0 cooled 4 melts of about 100 atoms (starting temperature 2900 to 3400 K) at 79 to 93 K/ps, with its pressure corrected to DFT's, to 45% of their starting temperature, and then to 300 K in a few ps. VASP, in r²SCAN at one k-point, with collinear spin from a ferromagnetic start, then relaxed each glass's atoms and volume at 0 K. So fast a quench leaves more disorder than a real glass has, and the composition may really crystallise or unmix.", "cell": "Number 1 of 4. One cell's values scatter about the glass's.", "atoms_in_the_cell": {"B": 27, "Co": 63, "Mo": 9}, "structure": {"method": "A learned potential's quench, relaxed in r²SCAN by VASP.", "cubic_cell_side_angstrom": 9.892, "positions_angstrom": {"B": [[7.83, 8.73, 7.99], [2.82, 1.04, 5.12], [0.3, 1.67, 8.45], [2.61, 0.34, 1.88], [2.34, 3.13, 1.59], [8.37, 4.34, 9.18], [2.78, 6.48, 0.85], [0.45, 8.42, 6.58], [3.1, 7.77, 3.88], [0.88, 3.81, 5.55], [8.26, 7.68, 0.17], [4.46, 8.71, 9.26], [5.36, 5.43, 8.56], [4.96, 2.54, 9.55], [4.22, 9.83, 5.62], [7.16, 8.2, 3.32], [0.07, 8.5, 4.85], [1.21, 6.64, 1.76], [3.1, 7.69, 9.27], [4.52, 5.3, 4.23], [7.51, 0.28, 5.77], [7.59, 5.01, 3.27], [3.33, 5.51, 7.04], [1.11, 9.39, 1.17], [5.46, 2.98, 6.18], [8.27, 6.25, 6.08], [0.94, 5.84, 8.73]], "Co": [[9.58, 5.47, 2.58], [7.19, 6.06, 9.38], [5.96, 2.95, 1.91], [6.43, 3.82, 9.42], [5.97, 9.45, 7.02], [2.93, 5.66, 8.93], [2.67, 8.2, 1.9], [9.4, 2.95, 6.96], [1.22, 7.19, 3.68], [0.12, 3.14, 2.07], [5.64, 5.29, 2.49], [2.08, 8.91, 5.44], [9.41, 7.53, 8.15], [4.38, 3.8, 7.9], [1.17, 1.51, 0.78], [8.28, 8.36, 6.07], [0.43, 6.42, 5.78], [2.75, 6.05, 5.19], [1.63, 1.88, 6.57], [3.43, 9.24, 7.46], [6.34, 2.06, 7.83], [2.75, 9.7, 9.81], [1.48, 4.48, 3.68], [6.62, 1.24, 0.35], [4.76, 0.7, 8.92], [9.41, 5.94, 0.26], [1.97, 7.24, 7.4], [7.44, 6.67, 1.92], [3.65, 9.67, 3.62], [1.15, 9.7, 7.96], [1.22, 7.68, 9.81], [4.36, 7.79, 5.53], [6.12, 3.97, 4.47], [5.12, 7.75, 2.98], [6.05, 9.28, 4.67], [8.84, 1.02, 1.97], [4.14, 1.55, 6.8], [2.35, 2.0, 3.29], [9.75, 0.49, 5.87], [7.87, 4.28, 1.34], [6.49, 0.8, 2.8], [0.5, 3.75, 9.23], [1.61, 4.85, 1.04], [8.75, 7.09, 4.01], [4.56, 7.2, 7.84], [8.21, 0.79, 7.63], [7.91, 2.81, 3.25], [7.56, 2.21, 5.51], [3.88, 3.73, 3.0], [6.78, 6.96, 7.31], [3.89, 1.76, 1.28], [8.8, 4.57, 4.95], [6.44, 8.6, 9.3], [8.36, 9.69, 3.96], [8.61, 2.34, 9.69], [3.26, 6.02, 2.77], [1.65, 4.46, 7.25], [4.86, 9.5, 1.3], [9.54, 8.06, 1.88], [9.22, 5.27, 7.63], [7.27, 9.02, 1.52], [5.02, 5.43, 6.2], [0.08, 2.33, 4.36]], "Mo": [[7.05, 4.35, 6.98], [4.12, 4.36, 0.65], [9.2, 9.67, 9.71], [2.65, 2.37, 8.86], [4.86, 1.82, 4.25], [4.96, 6.87, 0.6], [3.27, 3.54, 5.47], [0.99, 0.0, 3.38], [6.56, 6.51, 4.7]]}}, "density": {"method": "The volume that VASP's r²SCAN gave after the learned potential's quench.", "known_error": "Against 31 measured amorphous metals it was 3% high on average, and its root-mean-square error in a change was 9%.", "g_per_cm3": 8.35}}